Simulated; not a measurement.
{"formula": "CaY2Sc", "space_group": "P4/mmm", "property": "a calculation that gave no result", "of": {"calculation": "magnetocrystalline anisotropy", "settings": {"functional": "r2SCAN", "self-consistent": false}}, "method": {"name": "magnetocrystalline anisotropy, for the crystal as relaxed in r²SCAN", "program": "dft"}, "caution": "The crystal's structure or ground state is in some doubt; see the notes after the results.", "structure": {"cell": {"a": 3.712, "c": 9.77}, "sites": [["Ca", "1a", 0, 0, 0], ["Y", "2h", 0.5, 0.5, 0.2907], ["Sc", "1b", 0, 0, 0.5]], "relaxed_in": "r²SCAN", "starting_structure": "a calculated one from the Alexandria database"}, "ground_state": {"method": "r²SCAN", "program": "dft", "energy_above_hull_meV_per_atom": 75, "magnetic_order": "antiferromagnetic"}, "notes_on_the_results": {"notes": ["The anisotropy is not settled, since the spins' response to spin–orbit coupling could not be solved.", "The remaining notes are on the crystal's structure and ground state.", "DFT often gives a metal weak moments that the real one lacks, so this one's may not be real."]}, "run_times": {"this_calculation": ["r²SCAN single point with force-theorem magnetic anisotropy, stopped by an error (4 atoms, 288 k-points, spin-polarised): 22 s on 16 vCPUs (AMD EPYC)."]}}